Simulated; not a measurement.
{"material": "Hf₂Cu on CdZnTe₂(001)", "family": "metallic compounds on III–V and II–VI semiconductors", "design": {"semiconductor": "CdZnTe2", "face": "(001)", "contact": "Hf2Cu"}, "name": "Hf₂Cu on CdZnTe₂(001)", "semiconductor": "CdZnTe2", "semiconductor_face": "(001)", "contact": "Hf2Cu", "contact_structure": "relaxed from COD 1524980", "contact_space_group": "I4/mmm", "spin": "none, so any magnetic order is left out", "terminating_element": null, "segregated_element": null, "method": "Periodic cells of alternating semiconductor and contact, each with two interfaces and its own orientation of the contact, which takes the strain. The learned potential PET-MAD chose each cell's endings and arrangement. Our DFT code then relaxed all but the semiconductor's middle in r²SCAN (with that build's own PAW datasets, at 480 eV). That build's own runs of the bulk crystals set its energies and levels against tables of the crystals' lattices, energies of formation and HSE06 band edges. Those tables and the comparison with measurements were made beforehand, with older builds of our DFT code. A barrier joins r²SCAN's Fermi level to the bulk's HSE06 band edges through the electrostatic potential in that middle, with spin–orbit coupling in the valence edge. It and the interface energy are means of the cell's two interfaces. The interface energy is against the bulk semiconductor and the strained contact, whose strain energy is the learned potential's, at the chemical potentials given, which are in the middle of any range that is left free, and against the pure element for any added atoms. That with no reservoir has each cell at the potentials that favour it least, of those that the two crystals allow with the difference between the two mixed elements held as given. A relaxation has settled once its forces are under 0.12 eV/Å and the next step promises under 0.03 eV, or once they are under 0.35 eV/Å and two steps have gained under 0.03 eV.", "check_against_measurements": {"summary": "This method failed its comparison with measurements on such contacts. Against 47 published barriers of cleanly laid contacts on III–V crystals, nearly all pure metals and two on an antimony-covered face, it was 0.30 eV off (root mean square), and 0.19 eV too low on average. The difference between two contacts on one crystal was 0.22 eV off, which is worse than the 0.17 eV of predicting none, though the difference between two semiconductors under one metal did beat that. These compounds, the ordered alloys and interface energies are unchecked. So these values are this method's, and aren't known to be a real contact's.", "properties": {}}, "notes": ["with one cell, the barrier is that of the arrangement found, and another search could give a different one", "every interface is clean and at 0 K; the search lets the outer 3 to 4 Å of each crystal mix, which for a reactive metal can take up most or all of the contact, as that may be only 11 Å thick", "the search is short and can miss the lowest arrangement, and the barriers have no image lowering or band bending", "the k-mesh is shifted to leave out the zone's centre, so states at a band's very edge aren't sampled; a negative barrier means that the Fermi level lies in the band, and its size is rough", "VASP supplied the band edges' small steps from the k-mesh to the true extrema, and the spin–orbit shift", "the two mixed elements' chemical potentials differ as the energies of formation of CdTe and ZnTe do, or as nearly as the contact allows", "CdZnTe₂ is an ordered crystal, which stands for the alloy with equal parts", "a parent compound's calculated gap is 0.2 to 0.4 eV too narrow, so this crystal's is probably narrower than the real alloy's", "the comparison with measurements above has no II–VI crystal; in a separate one, electron barriers on ZnS, ZnTe and CdTe were nearly 0.4 eV too low"], "caution": "Some of these results are doubtful; see the notes after them.", "electron_barrier_eV": 0.17, "hole_barrier_eV": 1.3, "hse06_band_gap_eV": 1.48, "interface_energy_J_per_m2": 0.1, "interface_energy_with_no_reservoir_J_per_m2": 0.51, "values_are": "means over the cells", "cells_without_a_result": 0, "barrier_standard_error_eV": 0.45, "barrier_standard_error_is": "from the difference between a cell's two interfaces", "chemical_potentials_against_the_elements_eV": {"Cd": -0.56, "Zn": -0.56, "Te": -0.56, "Hf": -0.12, "Cu": -0.23}, "cells": [{"contact_face": "(001)", "contact_strains_percent": [0.0, 0.0], "area_angstrom2": 39.9, "formula": "Cd9Cu8Hf24Te18Zn7", "electron_barrier_eV": 0.17, "hole_barrier_eV": 1.3, "interface_energy_J_per_m2": 0.1, "rough_electron_barriers_at_the_semiconductors_upper_and_lower_faces_from_the_field_in_its_middle_eV": [0.62, -0.28], "k_mesh": [4, 4, 1], "largest_force_eV_per_angstrom": 0.037, "relaxation_settled": true, "thickest_mixed_layer_angstrom": 0.0, "contact_atoms": 32, "contact_atoms_over_3.6_angstrom_from_the_semiconductors": 24, "structure_from_the_learned_potential": {"lattice_angstrom": [[4.468, 4.468, 0.0], [-4.468, 4.468, 0.0], [-2.261, 0.19, 42.983]], "species": ["Hf", "Hf", "Hf", "Hf", "Hf", "Hf", "Hf", "Hf", "Te", "Te", "Cd", "Cd", "Te", "Te", "Zn", "Zn", "Te", "Te", "Cd", "Cd", "Te", "Te", "Zn", "Zn", "Te", "Te", "Cd", "Cd", "Te", "Te", "Zn", "Zn", "Te", "Te", "Cd", "Cd", "Te", "Te", "Zn", "Cd", "Te", "Te", "Hf", "Hf", "Hf", "Hf", "Hf", "Hf", "Hf", "Hf", "Cu", "Cu", "Cu", "Cu", "Hf", "Hf", "Hf", "Hf", "Hf", "Hf", "Hf", "Hf", "Cu", "Cu", "Cu", "Cu"], "cartesian_positions_angstrom": [[2.232, 4.482, -17.134], [-2.236, 4.482, -17.134], [-0.002, 6.717, -17.037], [-0.003, 2.25, -17.037], [2.232, 2.248, -15.051], [-2.236, 2.248, -15.051], [-0.003, 0.016, -15.024], [-0.003, 4.484, -15.024], [2.229, 4.473, -12.862], [-2.239, 4.473, -12.862], [-2.228, 6.71, -10.972], [2.239, 6.71, -10.971], [0.003, 6.705, -9.31], [0.003, 2.237, -9.31], [0.002, 0.003, -7.804], [0.002, 4.471, -7.804], [2.234, 4.468, -6.376], [-2.234, 4.468, -6.376], [2.234, 2.234, -4.653], [2.234, 6.702, -4.653], [0.0, 6.702, -2.929], [0.0, 2.234, -2.929], [0.0, 0.0, -1.464], [0.0, 4.468, -1.464], [2.234, 4.468, -0.0], [-2.234, 4.468, -0.0], [2.234, 2.234, 1.724], [2.234, 6.702, 1.724], [0.0, 6.702, 3.447], [0.0, 2.234, 3.447], [0.0, 0.0, 4.912], [0.0, 4.468, 4.912], [2.234, 4.468, 6.376], [-2.234, 4.468, 6.376], [2.382, 2.25, 8.094], [2.103, 6.705, 8.092], [0.004, 6.425, 9.922], [0.002, 2.31, 9.736], [-4.34, 4.378, 10.584], [-0.034, 2.559, 12.567], [-2.343, 4.644, 12.726], [2.263, 4.653, 12.73], [2.205, 2.437, 14.843], [-2.269, 2.435, 14.845], [-0.037, 0.196, 14.849], [-0.028, 4.689, 14.854], [-0.03, 6.906, 16.878], [-0.03, 2.445, 16.915], [-2.264, 4.674, 16.979], [2.202, 4.673, 16.986], [-0.033, 4.676, 18.637], [2.204, 2.438, 18.636], [-2.268, 2.442, 18.635], [-0.03, 0.203, 18.635], [2.203, 4.673, 20.369], [-0.031, 6.907, 20.355], [-0.031, 2.438, 20.354], [-2.264, 4.673, 20.37], [-0.03, 4.674, 22.46], [2.203, 2.44, 22.476], [-2.264, 2.44, 22.476], [-0.03, 0.206, 22.459], [-2.266, 4.673, 24.191], [-0.033, 2.439, 24.194], [-0.033, 6.907, 24.193], [2.202, 4.673, 24.192]]}, "structure_relaxed_in_r2scan": {"lattice_angstrom": [[4.468, 4.468, 0.0], [-4.468, 4.468, 0.0], [-2.26, 0.186, 43.035]], "species": ["Hf", "Hf", "Hf", "Hf", "Hf", "Hf", "Hf", "Hf", "Te", "Te", "Cd", "Cd", "Te", "Te", "Zn", "Zn", "Te", "Te", "Cd", "Cd", "Te", "Te", "Zn", "Zn", "Te", "Te", "Cd", "Cd", "Te", "Te", "Zn", "Zn", "Te", "Te", "Cd", "Cd", "Te", "Te", "Zn", "Cd", "Te", "Te", "Hf", "Hf", "Hf", "Hf", "Hf", "Hf", "Hf", "Hf", "Cu", "Cu", "Cu", "Cu", "Hf", "Hf", "Hf", "Hf", "Hf", "Hf", "Hf", "Hf", "Cu", "Cu", "Cu", "Cu"], "cartesian_positions_angstrom": [[2.233, 4.486, -17.116], [-2.234, 4.481, -17.116], [-0.004, 6.717, -17.08], [0.002, 2.25, -17.08], [2.233, 2.25, -15.034], [-2.234, 2.249, -15.036], [-0.001, 0.015, -15.0], [0.0, 4.483, -14.999], [2.233, 4.487, -12.834], [-2.235, 4.476, -12.835], [-2.232, 6.716, -11.005], [2.236, 6.716, -10.993], [-0.002, 6.708, -9.301], [0.005, 2.24, -9.301], [-0.0, 0.005, -7.823], [-0.0, 4.473, -7.823], [2.234, 4.468, -6.376], [-2.234, 4.468, -6.376], [2.234, 2.234, -4.653], [2.234, 6.702, -4.653], [0.0, 6.702, -2.929], [0.0, 2.234, -2.929], [0.0, 0.0, -1.464], [0.0, 4.468, -1.464], [2.234, 4.468, 0.0], [-2.234, 4.468, 0.0], [2.234, 2.234, 1.724], [2.234, 6.702, 1.724], [0.0, 6.702, 3.447], [0.0, 2.234, 3.447], [0.0, 0.0, 4.912], [0.0, 4.468, 4.912], [2.234, 4.468, 6.376], [-2.234, 4.468, 6.376], [2.364, 2.248, 8.11], [2.1, 6.708, 8.11], [-0.006, 6.43, 9.912], [-0.006, 2.298, 9.732], [-4.401, 4.37, 10.632], [-0.028, 2.54, 12.593], [-2.337, 4.652, 12.666], [2.286, 4.654, 12.667], [2.218, 2.434, 14.802], [-2.269, 2.432, 14.803], [-0.026, 0.182, 14.817], [-0.022, 4.688, 14.807], [-0.026, 6.896, 16.919], [-0.025, 2.441, 16.941], [-2.262, 4.669, 16.945], [2.211, 4.669, 16.952], [-0.029, 4.654, 18.641], [2.192, 2.43, 18.631], [-2.245, 2.438, 18.63], [-0.022, 0.221, 18.631], [2.21, 4.671, 20.382], [-0.026, 6.903, 20.371], [-0.026, 2.438, 20.368], [-2.263, 4.67, 20.385], [-0.027, 4.683, 22.47], [2.208, 2.437, 22.51], [-2.26, 2.435, 22.511], [-0.026, 0.189, 22.471], [-2.262, 4.67, 24.208], [-0.027, 2.434, 24.218], [-0.027, 6.905, 24.21], [2.209, 4.669, 24.211]]}}], "notes_on_the_results": {"notes": ["in cell 1 the two interfaces together are rich in the semiconductor's anions, as the search could choose among a face's endings and add atoms; a real contact with fewer to draw on could have another barrier", "at electron barriers under 0.16 eV the Fermi level is inside r²SCAN's own conduction band, whose electrons may hold the barrier up", "the search could add or remove atoms at the chemical potentials given, as if from a reservoir, and the interface energy includes what that gained; had the two crystals been their only source, with pure elements left over or the alloy's proportions shifted, the same cells would give 0.51 J/m², or less if those elements reacted in turn", "along (001) this ordered alloy is a stack of pure planes, and the search tried only three of each face's four endings, so which parent compound's layer meets the contact, and a surplus of up to a plane, may come from that limit or from only a slight preference"]}, "run_times": ["structure search with the learned potential PET-MAD (66 atoms): 266 s on 16 vCPUs (Intel Xeon).", "r²SCAN relaxation of a contact's cell in our DFT code (66 atoms): 212 s on 16 vCPUs (Intel Xeon).", "r²SCAN single point of a contact's cell in our DFT code (66 atoms): 161 s on 16 vCPUs (Intel Xeon).", "r²SCAN single point of the bulk semiconductor in our DFT code (4 atoms): 4 s on 16 vCPUs (AMD EPYC).", "r²SCAN single points of the bulk references in our DFT code, 3 runs (1 to 4 atoms): 4 to 16 s each on 8 vCPUs (AMD EPYC, Intel Xeon).", "r²SCAN single points of the bulk references in our DFT code, 4 runs (2 to 3 atoms): 4 to 6 s each on 16 vCPUs (AMD EPYC)."]}